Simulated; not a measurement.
{"formula": "Rb3AuO", "space_group": "Pm-3m", "property": "Seebeck coefficient against doping and temperature", "of": {"carriers": "holes"}, "method": {"name": "Boltzmann equation at a constant relaxation time, on r²SCAN's bands with spin–orbit coupling and without rVV10", "program": "The DFT code and BoltzTraP2 26.3.1", "known_error": "In our tests on 18 doped crystals with gaps under 1 eV in r²SCAN, it missed 76 measured coefficients by 24 μV/K in the median, and nine in ten by under 100."}, "notes": ["BoltzTraP2 interpolated the bands from 180 k-points that symmetry leaves distinct, and misses further points near the edges by about 1 meV.", "The undoped values hang on the gap, and the coefficient above all on the assumption that electrons and holes have the same relaxation time.", "Each mass is that of one parabolic band with as many holes and the same conductivity or Seebeck coefficient. Those are of the holes alone, and count the undoped crystal's own among them.", "While one sign of carrier conducts, the coefficient depends on how the relaxation time changes with energy, and not on its length. The second set of values has scattering in proportion to the density of states, which in doped crystals missed measurements by more, nearly always falling short, and sometimes had the wrong sign.", "Doping only moves the Fermi level in the static crystal's bands, which is crude at 10²¹ per cm³. Phonon drag and polarons are left out, and whether the crystal can be so doped or so heated isn't calculated.", "The remaining notes are on the crystal's structure and ground state.", "A real form can lie above another if it is made at high pressure or temperature. DFT can also misrank two forms, as r²SCAN puts rutile above anatase, and hcp Co above bcc.", "The ground state's two gaps alone don't show whether spin–orbit coupling has inverted the bands."], "caution": "Some of these results are doubtful; see the notes after them.", "values": {"net_doping_per_cm3": [1e+18, 1e+19, 1e+20, 1e+21], "seebeck_coefficient_microvolt_per_K": {"300 K": [-88, 436, 345, 167], "600 K": [-93, -64, 208, 225], "900 K": [-73, -67, 6, 222]}, "seebeck_coefficient_with_scattering_by_density_of_states_microvolt_per_K": {"300 K": [-364, -215, 257, 122], "600 K": [-197, -203, -212, 159], "900 K": [-150, -152, -164, -2]}, "conductivity_over_relaxation_time_1e18_per_ohm_m_s": {"300 K": [0.13, 0.21, 1.9, 18], "600 K": [2.7, 2.6, 2.7, 18], "900 K": [8.5, 8.4, 7.6, 18]}, "undoped_seebeck_coefficient_microvolt_per_K": {"300 K": -184, "600 K": -96, "900 K": -74}, "undoped_seebeck_coefficient_with_scattering_by_density_of_states_microvolt_per_K": {"300 K": -348, "600 K": -196, "900 K": -150}, "undoped_conductivity_over_relaxation_time_1e18_per_ohm_m_s": {"300 K": 0.15, "600 K": 2.7, "900 K": 8.5}, "undoped_carriers_of_each_sign_per_cm3": {"300 K": 1.7e+18, "600 K": 3.3e+19, "900 K": 1.1e+20}, "fermi_level_below_the_valence_band_top_eV": {"300 K": [-0.13, -0.09, -0.03, 0.05], "600 K": [-0.18, -0.17, -0.12, 0.01], "900 K": [-0.22, -0.22, -0.19, -0.04]}, "conductivity_mass_in_electron_masses": {"300 K": [1.5, 1.5, 1.5, 1.5], "600 K": [1.6, 1.6, 1.6, 1.6], "900 K": [1.7, 1.7, 1.7, 1.7]}, "seebeck_mass_in_electron_masses": {"300 K": [6.8, 6.8, 6.8, 7.1], "600 K": [6.3, 6.3, 6.3, 6.1], "900 K": [5.3, 5.3, 5.3, 5.1]}, "highest_power_factor_over_relaxation_time_1e10_W_per_m_K2_s": {"300 K": 51, "600 K": 89, "900 K": 88}, "doping_at_that_power_factor_per_cm3": {"300 K": 1e+21, "600 K": 1e+21, "900 K": 1e+21}, "seebeck_coefficient_at_that_power_factor_microvolt_per_K": {"300 K": 167, "600 K": 225, "900 K": 222}, "gap_of_these_bands_eV": 0.2}, "structure": {"cell": {"a": 5.45}, "sites": [["Rb", "3c", 0, 0.5, 0.5], ["Au", "1a", 0, 0, 0], ["O", "1b", 0.5, 0.5, 0.5]], "relaxed_in": "r²SCAN+rVV10", "starting_structure": "a measured one from the Crystallography Open Database"}, "ground_state": {"method": "r²SCAN+rVV10", "program": "dft", "energy_above_hull_meV_per_atom": 35, "magnetic_order": "none"}, "notes_on_the_results": {"notes": ["The undoped crystal's own electrons and holes change the coefficient by 10 μV/K or more up to 10¹⁹ per cm³ at 300 K, up to 10²⁰ at 600 K and up to 10²¹ at 900 K, and the second set's often at heavier doping and lower temperature too. Those values, of which some even have their sign reversed, hang on the gap, and on giving electrons and holes the same relaxation time. r²SCAN usually makes a gap too narrow. HSE06 gives these bands a gap of 0.94 eV.", "The bands have a gap of 0.20 eV, against a gap of 0.24 eV without spin–orbit coupling.", "Within 0.3 eV of their top, the valence bands have maxima at Γ (one valley, shared by 3 bands).", "The highest power factor is sought among the dopings of 10¹⁷ to 10²¹ per cm³ that give the coefficient the carriers' own sign, and leave the Fermi level within 0.5 eV of the gap. At 300, 600 and 900 K it is still rising at one of those limits.", "The remaining notes are on the crystal's structure and ground state.", "Another structure of this formula, one built by analogy with a form of Rb₃OCl, in space group Pnma, lies 27 meV per atom below the crystal.", "In r²SCAN+rVV10, a gap as narrow as this crystal's is often half the real one, or less."]}, "run_times": {"this_property": ["r²SCAN single point, 2 runs (5 atoms): 4 s (54 k-points) and 8 s (256 k-points) on 4 vCPUs (AMD EPYC).", "r²SCAN single point with band energies, 3 runs (5 atoms, 128 k-points): from 8 s (bands at 48 k-points) to 8 s (bands at 6 k-points) on 4 vCPUs (AMD EPYC), summing to 24 s.", "r²SCAN+SOC single point with band energies (5 atoms, 108 k-points, bands at 19 k-points): 16 s on 4 vCPUs (Intel Xeon).", "r²SCAN+SOC single point with band energies, 2 runs (5 atoms, 108 k-points): 10 s (bands at 75 k-points) and 17 s (bands at 118 k-points) on 16 vCPUs (Intel Xeon).", "BoltzTraP2, band interpolation and Boltzmann transport (5 atoms, 5 bands, 180 irreducible k-points): 5 s on 4 vCPUs (AMD EPYC).", "BoltzTraP2, band interpolation and search for valleys (5 atoms, 5 bands, 180 irreducible k-points): 3 s on 4 vCPUs (AMD EPYC).", "Together these used 11 vCPU-minutes."]}}